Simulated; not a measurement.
{"material": "amorphous SiO₂/largely crystalline HfO₂ with an oxide layer of 75% Tb and 25% Ca", "family": "dipole layers between amorphous silica and largely crystalline hafnia", "design": {"dopant": "Tb", "codopant": "Ca", "share": 25}, "added_cations_1e14_per_cm2": {"Ca": 1.81, "Tb": 5.44}, "method": "Learned potentials made this structure. NEP89 quenched the two films, and PET-MAD relaxed them, and then, with every mass set to 25 u, melted the middle of the stack at 5000 K, held it at 3200 K for 4.5 ps, cooled it to 1400 K in 9 ps and then to 100 K, and relaxed it. r²SCAN in our DFT code at 500 eV (PAW, Γ point, dipole correction) then relaxed it for up to 12 steps, towards 0.12 eV/Å. Atoms tagged 0 stayed where the potentials put them, and those tagged 2 moved as one body. The undoped stacks' and crystalline oxides' values were calculated beforehand in our DFT code, with the same PAW files. A threshold shift is the vacuum step of a blank, which is the same stack with a layer of HfO₂, less this stack's. The learned potential is poor for open 4f shells, so it melted Y in place of Tb, and only the DFT relaxation tells the two apart. There Tb is trivalent, with its 4f electrons held in the core, so their levels are left out of the gap.", "check_against_measurements": "This method missed its check: for six elements, differences between mean shifts were 0.32 V off, where 0.25 was allowed and predicting no change gives 0.44. That supports a large change's direction, and not its size. The other quantities are unchecked. No measured shift was compared for Ca. No measured shift was compared for Tb.", "limits": "There is no silicon channel, gate metal or fixed charge, and the layer was put at the interface by hand. The potentials have no explicit long-range electrostatics. PET-MAD's energies favour large dipoles more than r²SCAN's do, so it probably exaggerates differences between layers. The slab's free faces can set its gap. The melt's height is fixed by an assumed volume for each oxide, which the added thickness mostly repeats.", "note": "This is one small glass. Its step scatters from glass to glass by 0.6 to 1.2 V, depending on the layer, so only the mean of many is a prediction. A state's shares are as our DFT code divides it among the atoms, and another division would give other shares.", "caution": "Some of these results are doubtful; see the notes after them.", "zero_of_the_shifts": "The blank only adds HfO₂ to HfO₂, which should shift nothing, yet its vacuum step lies 0.26 ± 0.05 V from that of the stack with no layer, for an unknown cause. So the zero of these shifts is unsure by about that much, and those from the blank were mostly more negative than the measured ones.", "threshold_shift_of_all_cells_V": {"mean": -0.544, "standard_error": 0.074, "cells": 127, "mean_from_the_stack_with_no_layer": -0.282}, "r2SCAN": {"vacuum_step_hafnia_less_silica_eV": -1.656, "slab_gap_eV": 3.425, "highest_filled_state_shares": {"O": 0.95, "Si": 0.03, "Hf": 0.01, "Tb": 0.01, "Ca": 0.0}, "lowest_empty_state_shares": {"O": 0.39, "Si": 0.0, "Hf": 0.61, "Tb": 0.0, "Ca": 0.0}, "threshold_shift_V": 0.882, "largest_force_left_eV_per_angstrom": 0.083, "dopants": {"Ca": {"effective_coordination_number": 4.99, "oxygen_bond_angstrom": 2.368, "share_of_its_oxygens_on_Si": 0.55, "share_of_its_oxygens_on_Hf": 0.45}, "Tb": {"effective_coordination_number": 5.75, "oxygen_bond_angstrom": 2.301, "share_of_its_oxygens_on_Si": 0.39, "share_of_its_oxygens_on_Hf": 0.67}}, "Si_O_Si_bridges": 41, "oxygens_on_one_Si": 13, "O_O_bonds": 0}, "structure_from_the_learned_potentials": {"cell_angstrom": [10.5, 10.5, 29.0], "elements": "O O O O O O Si O O O O Si O Si O O O O O O Si Si O O O Si O O Si Si O O Si O O O Si Si O O O Si O Si O Si O O O O O Si Si Si O O Si Si O Si O Si O Si O O O Si O O O Si O O O Hf O O O Hf Hf Hf O O O Hf Hf O O O O O O O O O O O Hf O O Hf O Hf O Hf O O Hf Hf O O Hf O O Hf Hf Hf O O O O O Hf Hf Hf O O O O O O Hf O O O Hf Hf O O Hf Hf O O Tb Tb Tb Tb Tb O O O O O O O O Tb Ca O O Ca O", "tags": "1000110101101101010001000110101111010011010010111001100011011011001000101211222212112122121222211111122121122121211221122221211112122112111222121111111111111111111", "positions_angstrom": [[1.394, 2.575, 12.431], [0.661, 9.747, 8.104], [6.392, 0.08, 5.839], [7.056, 6.276, 7.729], [9.54, 1.318, 11.834], [6.628, 4.106, 9.448], [3.548, 4.322, 8.351], [5.656, 8.966, 12.48], [1.014, 5.761, 5.481], [0.803, 9.742, 16.102], [7.899, 5.155, 14.425], [2.032, 4.522, 5.78], [4.932, 6.482, 11.738], [7.579, 8.951, 9.475], [0.21, 8.219, 5.986], [8.837, 1.951, 9.339], [8.786, 9.761, 6.829], [3.587, 5.22, 9.756], [6.623, 9.384, 8.253], [3.448, 2.837, 8.998], [7.683, 5.137, 8.66], [6.102, 7.628, 11.681], [4.848, 4.446, 7.381], [6.923, 8.059, 5.904], [3.56, 4.6, 5.128], [10.492, 7.985, 8.684], [5.228, 3.638, 11.728], [0.083, 6.417, 7.892], [2.77, 10.389, 10.481], [8.781, 2.547, 7.853], [7.402, 6.85, 12.293], [3.308, 4.69, 12.692], [1.59, 7.917, 11.317], [2.243, 6.502, 11.663], [0.452, 0.403, 5.726], [0.688, 0.292, 13.667], [10.4, 6.648, 6.282], [6.131, 1.59, 6.406], [0.75, 7.672, 9.99], [7.718, 6.351, 16.583], [1.228, 3.154, 5.331], [8.502, 5.703, 11.616], [7.602, 1.926, 6.966], [0.953, 1.858, 6.292], [8.924, 8.235, 8.932], [5.069, 4.354, 5.775], [8.464, 5.788, 9.953], [6.528, 7.977, 10.196], [7.03, 1.916, 11.104], [2.431, 1.623, 6.901], [10.278, 2.245, 7.346], [0.617, 1.173, 12.279], [8.416, 1.192, 10.697], [3.51, 1.493, 8.094], [5.62, 2.829, 5.454], [5.017, 1.381, 7.56], [8.836, 6.05, 15.37], [6.606, 3.474, 10.957], [8.871, 6.285, 5.796], [3.562, 5.608, 11.366], [1.341, 0.441, 10.972], [7.275, 6.494, 6.137], [7.613, 4.341, 11.906], [4.564, 10.136, 12.859], [2.263, 4.556, 7.392], [8.531, 4.134, 7.721], [8.056, 10.138, 10.445], [10.399, 9.663, 6.658], [6.222, 5.468, 5.382], [3.064, 0.186, 8.903], [2.856, 8.815, 10.811], [7.186, 9.444, 6.718], [3.728, 9.098, 19.56], [4.068, 10.173, 23.86], [0.68, 8.835, 19.611], [9.52, 7.562, 19.719], [9.304, 2.526, 21.858], [7.564, 7.733, 23.814], [7.57, 10.176, 23.862], [5.815, 3.774, 23.442], [6.017, 2.762, 19.629], [7.566, 1.115, 22.337], [2.307, 0.764, 18.294], [7.585, 1.327, 20.183], [4.065, 2.48, 23.809], [0.261, 8.735, 14.363], [4.07, 6.36, 22.336], [9.317, 10.496, 22.048], [2.68, 3.536, 18.05], [4.064, 4.923, 23.868], [9.372, 6.048, 18.466], [2.31, 2.52, 21.857], [0.57, 4.92, 23.872], [9.312, 7.774, 21.857], [5.819, 10.497, 22.045], [7.844, 3.899, 19.607], [5.693, 4.265, 18.389], [2.53, 2.541, 14.863], [2.17, 2.353, 19.569], [7.453, 6.826, 20.128], [0.475, 3.646, 19.278], [5.819, 9.025, 23.434], [5.813, 2.523, 21.854], [4.31, 0.138, 18.18], [7.565, 4.925, 23.872], [9.377, 2.585, 19.75], [3.371, 9.572, 13.753], [0.56, 2.478, 23.813], [9.314, 3.775, 23.447], [5.476, 7.93, 19.798], [5.818, 5.244, 22.052], [6.045, 9.644, 18.935], [7.567, 6.363, 22.342], [4.03, 6.569, 20.256], [4.155, 1.663, 19.992], [2.321, 9.022, 23.435], [0.571, 6.357, 22.34], [7.626, 0.182, 18.225], [10.214, 5.287, 15.79], [2.326, 7.769, 21.85], [7.559, 2.482, 23.815], [4.074, 7.731, 23.808], [9.318, 5.248, 22.06], [2.304, 7.652, 19.718], [4.067, 1.111, 22.335], [7.278, 5.582, 18.426], [0.696, 6.416, 20.263], [8.843, 9.116, 18.583], [2.732, 5.218, 15.955], [0.575, 7.728, 23.806], [4.994, 6.863, 15.045], [2.318, 5.242, 22.05], [9.318, 9.026, 23.44], [0.497, 1.25, 20.212], [9.168, 7.609, 14.867], [0.568, 10.169, 23.865], [3.628, 3.428, 16.213], [3.188, 7.194, 15.967], [5.807, 7.024, 18.078], [2.315, 10.494, 22.046], [0.566, 1.11, 22.339], [2.316, 3.774, 23.442], [4.076, 9.096, 16.709], [5.82, 7.772, 21.85], [6.336, 8.116, 16.238], [0.911, 5.171, 17.665], [5.918, 5.162, 13.68], [2.547, 0.336, 15.303], [0.329, 10.326, 18.148], [6.059, 1.55, 18.049], [9.25, 1.442, 18.059], [3.941, 0.48, 11.506], [9.913, 5.697, 12.273], [0.613, 8.448, 12.437], [1.703, 7.466, 14.756], [7.175, 10.175, 16.353], [2.196, 7.011, 17.815], [3.629, 2.556, 12.815], [6.198, 1.558, 15.476], [5.169, 0.92, 13.632], [4.141, 1.353, 16.511], [1.064, 4.923, 13.51], [5.196, 3.561, 14.948]]}, "structure_after_r2SCAN": {"cell_angstrom": [10.5, 10.5, 29.0], "elements": "O O O O O O Si O O O O Si O Si O O O O O O Si Si O O O Si O O Si Si O O Si O O O Si Si O O O Si O Si O Si O O O O O Si Si Si O O Si Si O Si O Si O Si O O O Si O O O Si O O O Hf O O O Hf Hf Hf O O O Hf Hf O O O O O O O O O O O Hf O O Hf O Hf O Hf O O Hf Hf O O Hf O O Hf Hf Hf O O O O O Hf Hf Hf O O O O O O Hf O O O Hf Hf O O Hf Hf O O Tb Tb Tb Tb Tb O O O O O O O O Tb Ca O O Ca O", "tags": "1000110101101101010001000110101111010011010010111001100011011011001000101211222212112122121222211111122121122121211221122221211112122112111222121111111111111111111", "positions_angstrom": [[1.447, 2.534, 12.453], [0.661, 9.747, 8.104], [6.392, 0.08, 5.839], [7.056, 6.276, 7.729], [9.585, 1.277, 11.848], [6.642, 4.088, 9.438], [3.548, 4.322, 8.351], [5.686, 8.904, 12.457], [1.014, 5.761, 5.481], [1.177, 9.424, 15.978], [8.083, 5.066, 14.266], [2.032, 4.522, 5.78], [4.982, 6.437, 11.687], [7.598, 8.941, 9.461], [0.21, 8.219, 5.986], [8.859, 1.944, 9.34], [8.786, 9.761, 6.829], [3.61, 5.229, 9.729], [6.623, 9.384, 8.253], [3.448, 2.837, 8.998], [7.683, 5.137, 8.66], [6.147, 7.574, 11.65], [4.848, 4.446, 7.381], [6.923, 8.059, 5.904], [3.56, 4.6, 5.128], [10.507, 7.984, 8.657], [5.326, 3.596, 11.748], [0.083, 6.417, 7.892], [2.776, 10.355, 10.462], [8.781, 2.547, 7.853], [7.45, 6.8, 12.252], [3.352, 4.647, 12.628], [1.621, 7.876, 11.242], [2.286, 6.489, 11.645], [0.452, 0.403, 5.726], [0.807, 0.24, 13.661], [10.4, 6.648, 6.282], [6.131, 1.59, 6.406], [0.816, 7.598, 9.911], [7.914, 6.175, 16.448], [1.228, 3.154, 5.331], [8.574, 5.683, 11.565], [7.602, 1.926, 6.966], [0.953, 1.858, 6.292], [8.942, 8.23, 8.924], [5.069, 4.354, 5.775], [8.486, 5.798, 9.917], [6.556, 7.951, 10.171], [7.077, 1.872, 11.106], [2.431, 1.623, 6.901], [10.278, 2.245, 7.346], [0.669, 1.132, 12.294], [8.469, 1.161, 10.693], [3.51, 1.493, 8.094], [5.62, 2.829, 5.454], [5.017, 1.381, 7.56], [9.029, 5.922, 15.224], [6.676, 3.434, 10.935], [8.871, 6.285, 5.796], [3.595, 5.597, 11.338], [1.365, 0.427, 10.957], [7.275, 6.494, 6.137], [7.734, 4.287, 11.831], [4.474, 9.93, 12.839], [2.263, 4.556, 7.392], [8.531, 4.134, 7.721], [8.091, 10.112, 10.44], [10.399, 9.663, 6.658], [6.222, 5.468, 5.382], [3.064, 0.186, 8.903], [2.884, 8.774, 10.73], [7.186, 9.444, 6.718], [4.001, 8.857, 19.383], [4.317, 9.86, 23.627], [0.894, 8.574, 19.532], [9.754, 7.256, 19.501], [9.554, 2.214, 21.626], [7.813, 7.42, 23.582], [7.819, 9.863, 23.63], [6.064, 3.461, 23.21], [6.275, 2.444, 19.401], [7.816, 0.803, 22.105], [2.541, 0.56, 18.054], [7.834, 0.994, 19.958], [4.315, 2.168, 23.577], [0.455, 8.58, 14.255], [4.32, 6.048, 22.104], [9.566, 10.184, 21.816], [2.978, 3.42, 18.01], [4.314, 4.611, 23.635], [9.58, 5.732, 18.278], [2.56, 2.207, 21.624], [0.82, 4.607, 23.639], [9.561, 7.461, 21.624], [6.068, 10.185, 21.812], [8.06, 3.59, 19.388], [5.93, 3.885, 18.067], [2.724, 2.51, 14.89], [2.408, 2.108, 19.365], [7.681, 6.529, 19.907], [0.687, 3.339, 19.017], [6.069, 8.713, 23.202], [6.062, 2.211, 21.622], [4.559, -0.092, 17.986], [7.814, 4.612, 23.639], [9.617, 2.285, 19.515], [3.301, 9.226, 13.674], [0.81, 2.165, 23.58], [9.563, 3.462, 23.214], [5.706, 7.635, 19.571], [6.068, 4.932, 21.82], [6.304, 9.208, 18.454], [7.816, 6.051, 22.11], [4.249, 6.294, 20.031], [4.411, 1.362, 19.782], [2.57, 8.71, 23.202], [0.82, 6.045, 22.107], [7.907, -0.121, 17.949], [10.392, 5.123, 15.628], [2.576, 7.457, 21.618], [7.809, 2.169, 23.582], [4.323, 7.418, 23.575], [9.568, 4.935, 21.827], [2.544, 7.421, 19.5], [4.316, 0.799, 22.102], [7.482, 5.281, 18.209], [0.97, 6.106, 19.994], [9.094, 8.792, 18.349], [3.031, 5.13, 15.892], [0.825, 7.416, 23.574], [5.15, 6.776, 14.878], [2.568, 4.929, 21.817], [9.567, 8.714, 23.207], [0.737, 0.969, 19.997], [9.357, 7.491, 14.788], [0.818, 9.856, 23.633], [3.944, 3.349, 16.191], [3.289, 7.121, 15.685], [5.946, 6.635, 17.91], [2.564, 10.181, 21.813], [0.815, 0.797, 22.107], [2.566, 3.461, 23.21], [4.259, 8.97, 16.504], [6.069, 7.46, 21.618], [6.496, 7.948, 16.175], [1.149, 4.986, 17.489], [6.059, 5.072, 13.589], [2.782, 0.273, 15.226], [0.598, 10.023, 17.997], [6.345, 1.212, 17.865], [9.514, 1.136, 17.834], [3.941, 0.384, 11.528], [10.001, 5.727, 12.18], [0.62, 8.473, 12.3], [1.741, 7.109, 14.491], [7.463, 9.992, 16.068], [2.334, 6.953, 17.572], [3.684, 2.51, 12.82], [6.396, 1.371, 15.294], [4.927, 0.678, 13.77], [4.398, 1.274, 16.455], [1.123, 4.885, 13.428], [5.419, 3.395, 14.814]]}, "notes_on_the_results": {"known_limit": "Where our DFT code holds a lanthanide's 4f shell in the core, it uses pslibrary's PAW files with an added f projector. That projector was set by agreement with VASP, so a repeat in VASP isn't wholly independent. "}, "run_times": ["melt and quench of 2 cells with the learned potential PET-MAD, 64 runs (163 atoms): 2,043 to 5,479 s each on 4 vCPUs (AMD EPYC, Intel Xeon).", "r²SCAN relaxation in our DFT code, 127 runs (163 atoms): 131 to 1,026 s each on 16 vCPUs (AMD EPYC, Intel Xeon).", "HSE06 single point in our DFT code, 4 runs (163 atoms): 568 to 912 s each on 16 vCPUs (AMD EPYC, Intel Xeon)."]}